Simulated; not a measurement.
{"material": "amorphous Sb₃₉Ge₂₂Te₃₉", "family": "selector and phase-change alloys", "design": {"base": "Ge", "second": "Te", "second_percent": 39, "third": "Sb", "third_percent": 39, "fourth": null, "fourth_percent": 0}, "nominal_atomic_percent": {"Ge": 22.0, "Sb": 39.0, "Te": 39.0}, "method": "One cell of this glass, which learned potentials quenched from the melt and DFT then relaxed. One cell's values scatter about the glass's. The melts were cooled under a load, which was chosen to bring six trial glasses near their measured densities. So fast a quench leaves more disorder than a real glass has, and the composition may really crystallise or unmix. VASP then calculated the cells in r²SCAN+rVV10 at one k-point, without spin. A cell counts as relaxed if no force is over 0.15 eV/Å. A learned potential proposes how the ions follow a strain or a field, and directions in which it slides are pinned. That can leave one cell's modulus a fifth too high. The moduli are Voigt's averages, an upper bound. Neighbours are counted within 0.4 Å of the sum of their covalent radii but not across four-membered rings, and their means are over the atoms. The mean bond length averages each kind of bond's median. The formation energy is from the elements' crystals and molecules, whose runs had their own cutoff and k-meshes, with no correction. The electrons' responses are plain r²SCAN's. The spectrum is of independent electrons on a finer mesh, with the empty bands raised by HSE06's shift. Tauc's line is fitted where α is 100,000 to 400,000 per cm. The index is at 1550 nm, from that spectrum alone. The index leaves out the defects' absorption, below the Tauc gap or under 0.25 eV in r²SCAN. A nearly gapless cell's index can be a fifth from the others'.", "check_against_measurements": {"summary": "Against measurements on chalcogenide films and glasses, this method's mean error, and its root-mean-square error in a change, were: density 3% low and 4% (32 cases, and 1 with no value); Young's modulus 14% low and 20% (32 cases); index 7% high and 11% (18 cases); dielectric constant κ 4% high and 24% (8 cases, and 2 with no value); Tauc gap 22% low and 29% (27 cases). Over amorphous materials of all sorts, they were 1% high and 2% for 50 bond lengths, and 1% high and 13% for 53 coordination numbers. Between like materials the Tauc gap did no better than predicting no change. There were too few cases to judge dielectric constant κ. No formation energy or thermal conductivity was compared.", "properties": {"density": {"bar": "met", "least_change_taken_as_resolved": "10%"}, "Young's modulus": {"bar": "missed, with an error in a change of 20%, against a bar of 13% and 44% for predicting no change", "least_change_taken_as_resolved": "22%"}, "refractive index": {"bar": "missed, with an error in a change of 11%, against a bar of 3.5% and 22% for predicting no change", "least_change_taken_as_resolved": "13%"}, "mean bond length": {"bar": "missed, with an error in a change of 2.7% among films, against a bar of 2% and 22% for predicting no change", "least_change_taken_as_resolved": "4%"}, "mean coordination number": {"bar": "missed, with an error in a change of 13% (15% among films), against a bar of 10% and 69% for predicting no change", "least_change_taken_as_resolved": "17%"}}, "failed": {"Tauc gap, between like materials": "an error in a change of 29%, against a bar of 9% and 24% for predicting no change"}}, "atoms_in_the_cell": {"Ge": 22, "Sb": 40, "Te": 40}, "density_g_per_cm3": 5.707, "youngs_modulus_gpa": 23.134, "mean_coordination": 2.882, "mean_bond_length_angstrom": 2.779, "formation_energy_ev_per_atom": 0.071, "bulk_modulus_gpa": 17.641, "shear_modulus_gpa": 9.026, "failures": [], "structure_from_the_learned_potential": {"cubic_cell_side_angstrom": 14.685, "positions_angstrom": {"Ge": [[2.661, 1.464, 5.674], [1.855, 8.995, 1.362], [4.719, 14.208, 14.565], [14.255, 14.495, 4.112], [13.447, 2.165, 12.442], [0.651, 9.575, 5.015], [5.853, 6.334, 0.114], [12.59, 12.707, 4.727], [11.402, 6.289, 4.313], [3.809, 12.717, 12.777], [8.051, 4.053, 4.273], [5.854, 1.67, 14.065], [7.63, 0.811, 12.611], [1.843, 13.969, 4.94], [7.852, 14.329, 8.108], [9.473, 7.776, 4.952], [11.726, 8.094, 13.644], [3.215, 10.065, 4.744], [1.104, 8.085, 9.073], [13.28, 10.069, 10.848], [11.758, 6.746, 8.429], [4.657, 0.53, 9.71]], "Sb": [[7.657, 5.276, 8.795], [6.864, 2.604, 6.12], [10.755, 13.362, 10.599], [3.29, 12.388, 3.377], [9.01, 4.218, 0.185], [13.455, 12.682, 11.403], [8.011, 9.637, 3.651], [13.255, 0.753, 1.787], [2.241, 6.52, 14.12], [10.687, 3.733, 4.579], [10.474, 1.8, 9.268], [12.741, 6.978, 2.095], [4.697, 7.197, 10.571], [8.881, 12.132, 4.773], [9.347, 2.683, 11.779], [6.601, 13.479, 3.496], [14.488, 6.266, 10.606], [9.803, 11.556, 12.688], [1.41, 4.459, 7.555], [0.484, 13.599, 0.162], [4.854, 1.894, 4.189], [6.97, 3.106, 1.957], [14.022, 4.476, 13.737], [11.001, 2.866, 1.864], [8.162, 6.635, 1.539], [4.904, 7.126, 7.571], [4.886, 11.48, 9.056], [1.313, 3.604, 4.771], [9.562, 10.516, 1.406], [13.784, 3.661, 1.821], [0.822, 0.508, 12.456], [12.324, 9.852, 2.07], [2.056, 2.454, 14.175], [8.492, 6.454, 11.299], [14.396, 14.583, 8.191], [4.029, 4.671, 4.409], [10.752, 11.296, 8.542], [6.441, 12.325, 0.82], [8.593, 0.761, 2.626], [2.71, 0.362, 1.42]], "Te": [[2.15, 1.56, 8.303], [13.485, 1.525, 5.971], [4.277, 4.255, 7.438], [7.129, 8.738, 10.334], [0.641, 7.297, 3.278], [8.778, 8.459, 14.176], [8.684, 13.848, 14.444], [1.878, 11.303, 13.746], [12.227, 10.095, 4.915], [3.916, 4.77, 1.108], [10.862, 9.088, 11.191], [6.43, 4.961, 12.588], [11.305, 1.143, 13.409], [0.714, 11.22, 2.723], [11.499, 5.512, 12.906], [5.291, 13.968, 7.271], [5.19, 9.997, 6.433], [10.887, 13.181, 2.778], [5.704, 11.024, 12.257], [2.294, 5.196, 11.392], [6.987, 13.752, 10.761], [13.19, 6.426, 6.205], [4.456, 8.324, 13.681], [2.114, 7.312, 6.783], [7.185, 6.404, 4.926], [10.203, 4.413, 7.928], [11.59, 13.542, 7.034], [13.848, 9.661, 8.343], [8.989, 0.862, 5.541], [12.377, 11.906, 13.916], [9.644, 8.161, 7.525], [7.006, 2.715, 9.766], [1.144, 12.441, 6.887], [2.841, 13.196, 10.335], [14.547, 8.398, 12.516], [4.21, 8.857, 2.642], [8.067, 11.631, 7.767], [4.103, 2.307, 12.231], [2.951, 9.457, 10.386], [13.15, 2.662, 9.863]]}}, "structure_relaxed_by_dft": {"cubic_cell_side_angstrom": 14.988, "positions_angstrom": {"Ge": [[2.731, 1.459, 5.642], [1.879, 9.052, 1.612], [4.866, 14.446, 14.751], [14.547, 14.783, 4.055], [13.68, 2.233, 12.8], [0.45, 9.702, 5.173], [6.048, 6.507, 0.053], [12.801, 13.021, 4.826], [11.553, 6.508, 4.437], [3.957, 12.886, 13.002], [8.164, 4.173, 4.32], [6.036, 1.633, 14.434], [7.783, 0.795, 12.874], [1.836, 14.244, 4.924], [8.122, 14.649, 8.247], [9.587, 7.946, 5.09], [12.002, 8.216, 13.902], [3.133, 10.361, 5.109], [1.298, 8.345, 9.356], [13.608, 10.184, 11.124], [11.814, 6.593, 8.563], [4.847, 0.675, 9.899]], "Sb": [[7.849, 5.36, 9.05], [7.075, 2.565, 6.195], [11.136, 13.519, 10.837], [3.322, 12.542, 3.479], [9.102, 4.363, 0.172], [13.734, 12.749, 11.881], [8.225, 9.821, 3.576], [13.624, 0.718, 1.648], [2.42, 6.641, 14.512], [10.836, 3.961, 4.553], [10.858, 1.881, 9.578], [12.877, 7.19, 2.176], [4.844, 7.373, 10.427], [8.922, 12.396, 4.699], [9.517, 2.706, 12.042], [6.7, 13.778, 3.317], [14.955, 6.491, 10.865], [9.887, 11.646, 12.689], [1.533, 4.459, 7.645], [0.551, 13.879, 0.207], [5.017, 1.975, 4.273], [7.066, 3.205, 2.019], [14.235, 4.527, 14.128], [11.042, 3.04, 1.877], [8.363, 6.799, 1.52], [4.925, 7.51, 7.447], [5.168, 11.914, 9.431], [1.412, 3.675, 4.83], [9.868, 10.715, 1.442], [13.841, 3.631, 1.857], [0.786, 0.56, 12.806], [12.597, 10.06, 2.205], [2.131, 2.428, 14.532], [8.662, 6.542, 11.579], [14.643, 0.065, 8.185], [4.162, 4.724, 4.649], [11.081, 11.617, 8.638], [6.594, 12.56, 0.693], [8.684, 0.803, 2.51], [2.848, 0.251, 1.368]], "Te": [[2.189, 1.555, 8.27], [13.779, 1.559, 5.882], [4.374, 4.378, 7.59], [7.294, 8.825, 10.622], [0.439, 7.44, 3.426], [9.101, 8.663, 14.496], [8.872, 13.938, 14.521], [2.093, 11.463, 14.057], [12.511, 10.359, 5.042], [4.166, 4.899, 1.073], [11.206, 9.176, 11.381], [6.496, 5.131, 12.79], [11.535, 1.204, 13.742], [0.782, 11.358, 2.818], [11.721, 5.559, 13.317], [5.514, 14.382, 7.474], [5.283, 10.334, 6.709], [10.99, 13.46, 2.932], [5.813, 11.172, 12.382], [2.373, 5.362, 11.745], [7.096, 14.253, 10.845], [13.332, 6.52, 6.373], [4.497, 8.512, 14.242], [2.089, 7.513, 6.974], [7.312, 6.558, 4.93], [10.257, 4.259, 7.995], [11.795, 13.904, 7.12], [14.302, 9.916, 8.638], [9.158, 0.882, 5.374], [12.315, 11.992, 14.188], [9.78, 8.176, 7.696], [7.09, 2.887, 10.114], [1.019, 12.874, 6.975], [3.032, 13.573, 10.583], [14.902, 8.579, 12.822], [4.092, 8.862, 3.117], [8.337, 11.902, 8.096], [4.231, 2.421, 12.656], [3.223, 9.672, 10.691], [13.397, 2.93, 10.244]]}}, "run_times": ["melt and quench on a learned NEP in LAMMPS, and an anneal on PET-MAD-S 1.6, 6 runs (98 to 102 atoms): 1,217 to 1,682 s each on 4 vCPUs (AMD EPYC).", "r²SCAN+rVV10 relaxation in VASP, 6 runs (98 to 102 atoms): 590 to 1,176 s each on 16 vCPUs (AMD EPYC, Intel Xeon).", "r²SCAN response to a field in VASP, 2 runs (98 to 102 atoms): 1,984 to 3,101 s each on 16 vCPUs (Intel Xeon).", "r²SCAN+rVV10 elastic constants in VASP, 6 runs (98 to 102 atoms): 835 to 2,023 s each on 16 vCPUs (AMD EPYC, Intel Xeon).", "HSE06 levels in VASP, 4 runs (98 to 102 atoms): 138 to 380 s each on 16 vCPUs (AMD EPYC).", "r²SCAN optical spectrum in VASP, 4 runs (98 to 102 atoms): 411 to 781 s each on 16 vCPUs (AMD EPYC, Intel Xeon).", "r²SCAN+rVV10 force constants in VASP (102 atoms): 785 s on 16 vCPUs (AMD EPYC).", "r²SCAN response to a field in VASP, with no result, 2 runs: 88 to 117 s each on 16 vCPUs (AMD EPYC)."]}